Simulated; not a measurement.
{"material": "amorphous In₅₁Sn₄₉ oxide", "nominal_atomic_percent": {"In": 18.58, "O": 63.57, "Sn": 17.85}, "how_its_cells_were_made": "The learned potential PET-MAD-S 1.6 cooled 6 melts of about 97 atoms (starting temperature 3300 to 4000 K) at 74 to 87 K/ps, with its pressure corrected to DFT's, to 45% of their starting temperature, and then to 300 K in a few ps. VASP, in r²SCAN+rVV10 without spin, then relaxed each glass's atoms and volume at 0 K. Springs kept the hot anions from pairing. So fast a quench leaves more disorder than a real glass has, and the composition may really crystallise or unmix.", "cell": "Number 6 of 6. One cell's values scatter about the glass's.", "atoms_in_the_cell": {"In": 18, "O": 61, "Sn": 17}, "structure": {"method": "A learned potential's quench, last relaxed in r²SCAN+rVV10 by our DFT code.", "cubic_cell_side_angstrom": 10.741, "positions_angstrom": {"In": [[10.67, 8.13, 9.97], [3.11, 0.31, 6.27], [3.79, 9.01, 1.2], [7.28, 8.35, 2.09], [8.88, 2.0, 9.57], [5.42, 2.45, 3.77], [0.45, 10.38, 1.84], [10.65, 5.27, 5.11], [7.98, 7.98, 5.7], [2.26, 3.04, 8.52], [7.74, 5.76, 8.68], [2.63, 6.18, 10.59], [4.79, 5.86, 2.17], [10.65, 4.62, 10.58], [0.21, 1.93, 6.23], [6.39, 0.7, 1.23], [2.22, 6.54, 7.45], [8.29, 3.52, 5.88]], "O": [[10.34, 1.07, 0.13], [1.07, 10.74, 6.01], [0.3, 7.29, 7.86], [6.2, 7.12, 9.24], [0.92, 8.95, 3.35], [9.97, 8.7, 1.23], [5.48, 7.66, 1.42], [3.79, 6.04, 4.11], [9.9, 0.93, 2.95], [2.41, 1.95, 10.36], [0.82, 6.22, 3.4], [0.37, 1.95, 8.41], [5.3, 9.52, 9.36], [2.46, 2.39, 6.5], [4.34, 0.79, 4.61], [6.85, 1.99, 10.38], [1.8, 9.74, 0.3], [6.27, 10.12, 2.89], [5.52, 0.88, 7.55], [1.8, 4.92, 9.06], [4.39, 6.55, 6.88], [1.79, 5.17, 6.01], [6.89, 8.81, 7.38], [9.02, 4.2, 9.45], [8.99, 1.33, 5.57], [8.23, 10.68, 8.91], [6.18, 4.36, 8.74], [4.4, 2.67, 9.04], [3.58, 3.39, 3.33], [9.11, 4.1, 3.99], [7.25, 1.87, 2.88], [0.6, 6.48, 0.22], [7.33, 5.63, 6.4], [7.42, 9.71, 0.53], [6.16, 7.7, 4.65], [9.2, 9.54, 6.4], [2.94, 7.12, 1.7], [6.92, 10.47, 5.3], [6.17, 4.82, 3.62], [3.68, 9.01, 3.39], [3.93, 4.63, 0.54], [9.38, 3.65, 1.4], [1.89, 7.98, 5.79], [1.27, 3.88, 1.37], [9.74, 7.14, 5.05], [8.75, 7.46, 9.47], [3.19, 7.56, 9.07], [4.42, 0.16, 0.58], [2.8, 0.26, 8.4], [0.86, 3.18, 4.39], [8.63, 9.1, 3.6], [6.64, 4.92, 0.98], [8.48, 6.58, 2.4], [6.5, 2.64, 5.53], [0.25, 9.74, 8.67], [4.96, 2.47, 1.45], [1.64, 1.41, 2.31], [4.53, 4.08, 6.09], [7.78, 2.28, 7.7], [10.13, 3.9, 6.61], [4.3, 9.32, 6.37]], "Sn": [[0.03, 2.73, 2.59], [2.35, 7.54, 3.83], [8.25, 0.36, 3.89], [10.12, 7.67, 3.01], [5.48, 5.84, 5.37], [4.51, 0.59, 9.34], [2.92, 2.69, 1.43], [2.76, 3.81, 5.05], [1.13, 0.45, 9.68], [0.32, 8.98, 6.72], [7.34, 8.89, 9.46], [5.74, 2.89, 7.39], [4.91, 8.1, 7.98], [7.7, 0.25, 7.05], [5.19, 9.63, 4.55], [5.65, 3.64, 10.56], [7.95, 4.64, 2.46]]}}, "density": {"method": "The volume that VASP's r²SCAN+rVV10 gave after the learned potential's quench.", "known_error": "It was 4% from the measured density (root mean square) in 45 oxide glasses and dense films.", "g_per_cm3": 6.78}, "thermal_conductivity": {"method": "Calculated by the harmonic theory of Allen and Feldman, in r²SCAN+rVV10 without spin, by our plane-wave PAW DFT code. That relaxed the cell's atoms again at its volume, to 0.003 eV/Å, and found its force constants by perturbation theory, at 500 eV and Γ. They were interpolated to 4×4×4 wavevectors, with the long-ranged forces of the Born charges. A mode's diffusivity sums its couplings to the others by the heat flux, and we gave that sum's delta function a Gaussian's standard deviation of 1.1 meV, which is four spacings of the lower half of the modes. The modes have Bose–Einstein statistics, and the structure is frozen at every temperature. Anharmonicity, the long free paths of sound waves, any electrons' heat and a film's interfaces are left out.", "known_error": "It usually reads low, and it failed its check on films. For about 55 bulk oxide glasses at room temperature, it gave a median 0.8 of the measured value, and 0.65 to 1.1 for eight in ten. About a quarter of those were measured as diffusivities, which we multiplied by our own heat capacities. For 19 oxide and nitride films the median was 0.8 too, but that range was 0.5 to 1.6, and it predicted the changes between one laboratory's films no better than assuming none. In–Zn and In–Ga–Zn oxides read 0.45 to 0.75, and no oxide of Hf or Zr could be checked. Other temperatures are nearly unchecked, and the cold values can be much lower still, as Si₃N₄'s was at 100 K.", "at_300_k_w_per_m_k": 0.783, "along_x_y_and_z_at_300_k_w_per_m_k": [0.859, 0.736, 0.753], "by_temperature_w_per_m_k": {"100 K": 0.432, "150 K": 0.571, "200 K": 0.669, "250 K": 0.736, "300 K": 0.783, "400 K": 0.839, "500 K": 0.87, "600 K": 0.888}}, "dielectric_response": {"method": "Perturbation theory in r²SCAN+rVV10 by our DFT code, on a shifted 2×2×2 mesh, with the ions' part from the harmonic modes at Γ. One soft mode can dominate that part in a cell.", "known_error": "These weren't themselves checked against measurements. In 356 oxide cells both constants were a median 2% above those of a method in VASP, whose static constant erred by about 25% against measured oxides. That one was 1.6 to 1.8 times too high for five of nine films with much La or Zr, and only 0.4 to 0.6 of the four highest measured constants, those of Nb₂O₅, SrTa₂O₆, LaLuO₃ and a bismuth borate.", "electronic_dielectric_constant": 4.46, "static_dielectric_constant": 19.2, "mean_born_charges_e": {"In": 3.32, "O": -2.12, "Sn": 4.09}}, "run_times": ["r²SCAN+rVV10 relaxation, perturbation theory with a field and Allen–Feldman sums in our DFT code (96 atoms): 531 s on 16 vCPUs (AMD EPYC)."]}